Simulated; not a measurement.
{"property": "capture of carriers at a defect's level", "host": "wurtzite AlN", "formula": "AlN", "space_group": "P6_3mc", "defect": "C on a site of N next to an interstitial H", "symbol": "C_N–H_i", "level": "(+1/0)", "series": ["Capture at the levels of C_N–H_i in wurtzite AlN", "Capture at the (+1/0) level of C_N in wurtzite AlN, alone and with a neighbouring defect", "Capture at the (+1/0) level of H_i in wurtzite AlN, alone and with a neighbouring defect"], "method": "Every value is calculated by DFT, and not measured, in our plane-wave PAW DFT code. Each is under its method's name: the screened hybrid HSE06; DD-r²SCAN, which is r²SCAN with a share of 1/ε∞ = 0.236 of unscreened exact exchange; the middle-range hybrid HISS; or plain r²SCAN, whose gap is too narrow. The cell has 160 sites, on r²SCAN's lattice, with one mean-value k-point and smooth cutoffs centred on 480 eV (HSE06 and HISS) and 510 eV (DD-r²SCAN and r²SCAN). Each charge's start came from a search of many sites, shapes and spins in r²SCAN and HSE06, on an earlier build. HSE06 relaxed those starts. To find two states that a downhill path joins, one charge's structure is then given the other charge and relaxed. Each method relaxed both states at those spins, and followed each along the line through the minima, with closed shells kept unpolarised. Lower electronic states were searched for at both minima's structures, and not at the other points. The points take a looser SCF tolerance than the default, which moved a test's energy by under 0.2 meV. Where the carrier leaves its orbital on the defect, the difference of the two curves is extended as a straight line. Levels have Kumagai and Oba's correction (Phys. Rev. B 89, 195205), and count from that method's own band edges. The ions beyond the cell are added, as a second vibration that a point charge displaces, to the relaxation energies, Huang–Rhys factors, light, barriers and cross-sections. Cross-sections follow Alkauskas, Yan and Van de Walle (Phys. Rev. B 90, 075202), on each method's anharmonic curves. All take HSE06's electron–phonon coupling with the bands within 26 meV of the edge, uncorrected for the cell's charge, and a point charge's Sommerfeld factor at HSE06's harmonic mean mass. That analysis is by our own code. There is no spin–orbit coupling, dispersion term, vibrational entropy or narrowing of the gap by vibrations.", "lab_check": {"result": "This kind missed most of the marks that were set before it was compared with measurements. Only its levels passed. The figures are HSE06's, mostly for Si, Ge and GaN, and no gate oxide or silicon nitride was checked.", "levels": "Passed in HSE06 and DD-r²SCAN, and missed in the other two. 55 of 57 were found, and missed by 0.13 eV on average (10% of the gap), and by up to 0.67. DD-r²SCAN's missed by 0.13, HISS's by 0.18 and r²SCAN's by 0.28. Differences within a host missed by 0.14 eV, which is 90% of their mean size, though those over 0.2 eV had the right sign in 93% of pairs. The only three in oxides (Ga₂O₃ and ZnO) were all about 0.4 eV too shallow (34 to 71% of their depth). HSE06's gaps of GaN and AlN are 8% too narrow, and the other hybrids' 5 to 16% too wide. Oxides' gaps may be further off.", "relaxation_energies": "Missed. 20 were too large by 0.17 eV on average (53% of the measured mean), as an offset and not a factor, and the other hybrids' were larger still. In GaN about 0.07 eV of that comes from how the measured ones are defined. Changes within a host were good to 28%, and those over 0.1 eV had the right sign in 96% of pairs. Ten phonon energies were 37% too low, largely as they leave out the ions beyond the cell.", "light": "Missed. All 16 energies were too low, by 0.45 eV on average (17%; DD-r²SCAN's missed by 12% and HISS's by 11%) and by up to 1.3 in ZnO, though changes over 0.2 eV within a host all had the right sign. Ten widths in GaN were within 11% on average, but their order was unreliable.", "cross_sections": "Missed badly. 30 of 44 got a value. The 16 that release under three times their relaxation energy were off by a median factor of 10, and by up to 10⁵. The other 14 were off by a median factor of about 6,000, and by up to 10¹⁰ or more, nearly all too low, as were all 7 at attractive centres.", "barriers": "Missed. The cross-sections' own had a value for only 11, which missed by 0.02 eV on average, or as much as their size. Of the 16 classical barriers on the curves, 8 were under 0.1 eV, and the rest were 0.12 to 2.3 eV. So a high barrier or a small cross-section here doesn't show that the real capture is slow."}, "known_error": "A random sample, of 69 levels of 25 defects, was repeated in HSE06 in a cell about twice as large, at one k-point. In gaps over 2 eV the levels moved by 0.3% of the gap on average, the relaxation energies by 1.5% of their mean and the barriers by 5% of theirs. In narrower gaps those were 1.3%, 7% and 27%, the last mostly in a few cases. Cross-sections typically moved under twofold, but at worst by over 10⁵ (in Ge). By the later, fuller set of those repeats, about one in nine distances between the minima, and one in seven Huang–Rhys factors, moved by 10% or more. Searching 26 crossings in all coordinates changed their barriers by about 20% of their mean, and lowered 5 by over 0.1 eV. In a small cell, VASP's HSE06 repeated 172 sums of the two relaxation energies to 0.3% of their mean in the wider gaps, and to 0.5% in the narrower. In one more it ended in another electronic state, and was 55% higher. A barrier that rests on an extended curve is rough. Searching 61 defects again, with three times the random moves, found a lower state at 7 of their 183 stable charges (4%).", "definitions": "Q is the mass-weighted distance along the straight line from the higher charge's minimum (x = 0) to the lower's (x = 1). A charge's relaxation energy is its energy at the other's structure above its own minimum. Its phonon energy is from the cell's curvature along Q about that minimum, and its Huang–Rhys factor counts the phonons in its relaxation. A barrier on the curves is the least classical energy at which the two states meet, with the carrier at its band's edge. Tunnelling or a crossing off the line can make a real activation energy far lower, and a repulsive centre's field adds to it. Marcus's is (released − λ)²/4λ, for the mean relaxation energy λ, where the two are within twofold. A capture is inverted if it releases more than the final charge's relaxation energy. Light's energies are vertical ones, between the level and that band's edge. They're given where they lie in the gap and both charges keep the carrier on the defect, and don't show that it glows. A width is at half height, for a Gaussian. It takes one vibration along the line for all those in the cell, and so is narrower than they would give wherever soft and stiff ones both take part. A cross-section is for direct capture by many phonons alone, into one final structure, and is the coefficient over √(3kT/m), with the density-of-states mass. It leaves out capture through excited or hydrogen-like states, other vibrations, Auger capture and light, so a real one can be far larger. The carrier is taken to be in its band, though many oxides trap holes by themselves. A host's atom between the sites, with an empty site beside it, has sometimes just swung aside by about 1 Å, with its bonds whole. A small v is a vacancy.", "band_gap_eV": {"HSE06": 5.59, "DD-r²SCAN": 6.65, "HISS": 6.62, "r²SCAN": 4.91}, "level_above_valence_band_eV": {"HSE06": 0.49, "DD-r²SCAN": 1.01, "HISS": 0.92, "r²SCAN": 0.07}, "distance_between_the_minima_u½Å": {"HSE06": 1.34, "DD-r²SCAN": 1.45, "HISS": 1.53, "r²SCAN": 1.17}, "longest_move_of_an_atom_Å": {"HSE06": 0.17, "DD-r²SCAN": 0.2, "HISS": 0.21, "r²SCAN": 0.14}, "part_of_each_relaxation_energy_from_ions_beyond_the_cell_eV": 0.2, "states": [{"charge": 1, "net_spin_μB": 1, "structure_in_HSE06": "One H lies between the sites, with 1 C at 1.10 Å, 3 Al at 1.97 to 2.22 Å and 2 N at 2.23 to 2.24 Å. One C lies on a 4-fold site of N, with 1 H at 1.10 Å and 4 Al at 2.00 to 2.22 Å. Those two atoms are 1.10 Å apart.", "relaxation_is_a_rough_one_from_an_extended_curve_in": "r²SCAN", "relaxation_energy_eV": {"HSE06": 0.7, "DD-r²SCAN": 0.83, "HISS": 0.91, "r²SCAN": 0.59}, "phonon_energy_meV": {"HSE06": 49, "DD-r²SCAN": 49, "HISS": 48, "r²SCAN": 47}, "Huang_Rhys_factor": {"HSE06": 12.0, "DD-r²SCAN": 15.0, "HISS": 17.0, "r²SCAN": 10.0}}, {"charge": 0, "net_spin_μB": 0, "structure_in_HSE06": "One H lies between the sites, with 1 C at 1.09 Å, 3 Al at 1.97 to 1.99 Å and 2 N at 2.27 Å. One C lies on a 4-fold site of N, with 1 H at 1.09 Å and 4 Al at 1.95 to 2.00 Å. Those two atoms are 1.09 Å apart.", "relaxation_energy_eV": {"HSE06": 0.93, "DD-r²SCAN": 1.05, "HISS": 1.13, "r²SCAN": 0.79}, "phonon_energy_meV": {"HSE06": 62, "DD-r²SCAN": 63, "HISS": 63, "r²SCAN": 63}, "Huang_Rhys_factor": {"HSE06": 14.0, "DD-r²SCAN": 15.0, "HISS": 17.0, "r²SCAN": 11.0}}], "electron_capture": {"reaction": "C_N–H_i(+1) + e⁻ → C_N–H_i(0)", "centre": "attractive", "energy_released_eV": {"HSE06": 5.1, "DD-r²SCAN": 5.63, "HISS": 5.7, "r²SCAN": 4.83}, "barrier_on_the_curves_eV": {"HSE06": "over 2.5", "DD-r²SCAN": "over 2.5", "HISS": "over 2.5", "r²SCAN": "over 2.5"}, "Marcus's_barrier_eV": {"HSE06": "over 2.5", "DD-r²SCAN": "over 2.5", "HISS": "over 2.5", "r²SCAN": "over 2.5"}, "emitted_light_eV": {"HSE06": 4.17, "DD-r²SCAN": 4.58, "HISS": 4.56, "r²SCAN": 4.04}, "its_width_at_0_K_eV": {"HSE06": 0.61, "DD-r²SCAN": 0.64, "HISS": 0.65, "r²SCAN": 0.59}, "absorbed_light_that_frees_the_carrier_eV": {"DD-r²SCAN": 6.46, "HISS": 6.61}, "doubts_on_the_cross_section": "In HSE06 the capture releases over three times its relaxation energy, where one vibration gives far too little, and other routes usually take over. An attractive centre often captures much faster through its hydrogen-like states.", "direct_multiphonon_cross_section_at_300_K_cm²": {"HSE06": "under 1e-24", "DD-r²SCAN": "under 1e-24", "HISS": "under 1e-24", "r²SCAN": "under 1e-24"}, "in_HSE06": {"coupling_eV_per_u½Å": 0.0092, "coupling_taken_at": "C_N–H_i(0)", "Sommerfeld_factor_at_300_K": 11.0}}, "hole_capture": {"reaction": "C_N–H_i(0) + h⁺ → C_N–H_i(+1)", "centre": "neutral", "energy_released_eV": {"HSE06": 0.49, "DD-r²SCAN": 1.01, "HISS": 0.92, "r²SCAN": 0.07}, "barrier_rests_on_an_extended_curve_in": "DD-r²SCAN and r²SCAN", "barrier_on_the_curves_eV": {"HSE06": 0.02, "DD-r²SCAN": 0.01, "HISS": 0.0}, "Marcus's_barrier_eV": {"HSE06": 0.03, "DD-r²SCAN": 0.0, "HISS": 0.0, "r²SCAN": 0.14}, "emitted_light_eV": {"DD-r²SCAN": 0.18}, "absorbed_light_that_frees_the_carrier_eV": {"HSE06": 1.42, "DD-r²SCAN": 2.06, "HISS": 2.06, "r²SCAN": 0.86}, "doubts_on_the_cross_section": "A value over 2.7e-14 cm² passes what s-wave scattering allows at 300 K, so it only shows that the capture is very fast.", "direct_multiphonon_cross_section_at_300_K_cm²": {"HSE06": 3.9e-14, "DD-r²SCAN": 5.7e-14, "HISS": 7.7e-14, "r²SCAN": 7e-16}, "its_range_among_the_hybrids_in_decades": 0.3, "in_HSE06": {"coupling_eV_per_u½Å": 0.11, "coupling_taken_at": "C_N–H_i(+1)", "Sommerfeld_factor_at_300_K": 1.0, "coefficient_at_300_K_cm³_per_s": 3.6e-07, "cross_section_cm²": {"150 K": 5.7e-14, "450 K": 3e-14}, "its_activation_energy_near_300_K_eV": -0.02}}, "agreement_between_methods": {"the_level_lies": {"in the gap's lower half": "HSE06, DD-r²SCAN, HISS and r²SCAN"}, "the_lower_barrier_on_the_curves_is": {"the hole's": "HSE06, DD-r²SCAN, HISS and r²SCAN"}, "the_electron's_capture_is": {"inverted": "HSE06, DD-r²SCAN, HISS and r²SCAN"}, "the_hole's_capture_is": {"not inverted": "HSE06 and r²SCAN", "inverted": "DD-r²SCAN and HISS"}, "range_of_λ_among_the_hybrids_as_percent_of_its_mean": 23}, "atoms_in_HSE06": {"orbital_that_takes_the_carrier": "By Löwdin's projections at x = 0.5 and one k-point, which can make like atoms differ, it has 49% on C1 (mostly p), 6% on Al4 (mostly p), 6% on N5 (mostly p), 5% on N7 (mostly p) and 5% on N6 (mostly p), and 6% on the half of the atoms that is furthest from the defect.", "bonds_and_near_distances_that_change_most_Å_from_+1_to_0": ["Al4–C1 2.220 → 1.996", "Al1–C1 2.029 → 1.971", "Al3–C1 2.002 → 1.948", "Al2–C1 2.025 → 1.971", "N4–Al4 1.847 → 1.894", "N3–Al4 1.848 → 1.894"], "columns": "atom | place at x = 0, in Å from the defect's middle | move to x = 1, in Å | moments at x = 0 and 1, in μB | Bader charges likewise", "nearest_atoms": ["H1 | 0.00 -0.53 -0.16 | 0.00 0.03 -0.11 | 0.03 0.00 | 0.02 -0.03", "C1 | 0.00 0.53 0.16 | 0.00 0.00 -0.06 | 0.48 0.00 | -1.85 -2.38", "Al1 | 1.74 -0.33 0.75 | -0.08 0.03 0.02 | 0.03 0.00 | 2.46 2.46", "Al2 | -1.74 -0.33 0.75 | 0.08 0.03 0.02 | 0.03 0.00 | 2.46 2.46", "Al3 | 0.00 2.45 0.72 | 0.00 -0.07 -0.03 | 0.02 0.00 | 2.48 2.48", "Al4 | 0.00 0.62 -2.06 | 0.00 0.03 0.17 | 0.07 0.00 | 2.45 2.46", "N1 | -1.57 -2.09 0.12 | 0.00 0.00 0.00 | 0.00 0.00 | -2.47 -2.47", "N2 | 1.57 -2.09 0.12 | 0.00 0.00 0.01 | 0.00 0.00 | -2.47 -2.47", "N3 | -1.57 -0.30 -2.38 | 0.01 0.01 -0.02 | 0.04 0.00 | -2.46 -2.48", "N4 | 1.57 -0.30 -2.39 | -0.01 0.01 -0.02 | 0.04 0.00 | -2.46 -2.48", "N5 | 1.57 -0.29 2.62 | 0.01 -0.01 0.04 | 0.05 0.00 | -2.45 -2.49", "N6 | -1.57 -0.30 2.62 | -0.01 -0.01 0.03 | 0.05 0.00 | -2.46 -2.49", "N7 | 0.00 2.43 -2.39 | 0.00 0.01 -0.03 | 0.04 0.00 | -2.46 -2.49"]}, "curves_in_HSE06": {"columns": "x | Q in u½Å | the cell's energy in eV above its own minimum, of C_N–H_i(+1) | of C_N–H_i(0). Brackets mark a point that the curve leaves out, as one charge's electrons are changing their state there or before it, and a dash one that wasn't obtained.", "points": ["-2.36 | -3.15 | 2.594 | 6.493", "-1.70 | -2.28 | 1.390 | 4.477", "-1.10 | -1.47 | 0.591 | 2.858", "-0.52 | -0.70 | 0.136 | 1.596", "0.00 | 0.00 | 0.000 | 0.731", "0.25 | 0.33 | 0.032 | 0.423", "0.50 | 0.67 | 0.128 | 0.194", "0.75 | 1.00 | 0.288 | 0.050", "1.00 | 1.34 | 0.501 | 0.000", "1.42 | 1.90 | (0.906) | 0.156", "1.82 | 2.43 | – | 0.623", "2.20 | 2.94 | – | 1.427", "2.58 | 3.45 | – | 2.634"]}, "host_crystal": {"primitive_cell_Å": ["3.1071 0.0000 0.0000", "-1.5536 2.6908 0.0000", "0.0000 0.0000 4.9789"], "supercell_matrix": [[-4, 0, 0], [1, -2, 2], [2, 5, 0]], "nearest_image_Å": 12.4, "means_over_directions_in_r²SCAN": {"optical_permittivity": 4.24, "static_permittivity": 8.23, "mean_longitudinal_optical_phonon_meV": 113}, "masses_of_one_band_and_valley_in_HSE06": {"electron": {"density_of_states": 0.3, "harmonic_mean": 0.3}, "hole": {"density_of_states": 1.6, "harmonic_mean": 0.64}}}, "run_times": ["HSE06 relaxation and search for lower electronic states in our DFT code, 3 runs (161 atoms): 19 to 25 s each on one H100.", "HSE06 in our DFT code: both charges' relaxations, the points of both curves, and the searches for lower electronic states (161 atoms): 118 s on one H100.", "HSE06 relaxation of the perfect supercell, and band edges in the primitive cell, in our DFT code (160 atoms): 16 s on one H200.", "HSE06 electron–phonon couplings with the band edges in our DFT code (161 atoms): 104 s on one H100.", "DD-r²SCAN in our DFT code: both charges' relaxations, the points of both curves, and the searches for lower electronic states (161 atoms): 143 s on one H100.", "DD-r²SCAN relaxation of the perfect supercell, and band edges in the primitive cell, in our DFT code (160 atoms): 17 s on one H200.", "HISS in our DFT code: both charges' relaxations, the points of both curves, and the searches for lower electronic states (161 atoms): 214 s on one H100.", "HISS relaxation of the perfect supercell, and band edges in the primitive cell, in our DFT code (160 atoms): 34 s on one H200.", "r²SCAN in our DFT code: both charges' relaxations, the points of both curves, and the searches for lower electronic states (161 atoms): 468 s on 32 vCPUs (AMD EPYC 9755).", "r²SCAN relaxation of the perfect supercell, and band edges in the primitive cell, in our DFT code (160 atoms): 12 s on one H200."]}